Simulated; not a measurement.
{"formula": "Sc2Pd2In", "space_group": "P4/mbm", "property": "electric field gradients and quadrupole couplings", "method": {"name": "r²SCAN", "program": "our DFT code", "known_error": "In our tests on 74 crystals, 83 quadrupole couplings of various elements lay typically 10% from the measured ones, and within 25% four times in five, though small ones can be far off."}, "notes": ["The gradients are for atoms at rest. Vzz is the tensor's principal value of largest size. A coupling is the size of eQVzz/h, for the isotope's tabulated quadrupole moment Q (Stone, IAEA, INDC(NDS)-0833, 2021).", "Spin–orbit coupling is left out, which can move the gradients at and beside In. In our tests it moved some heavy elements' by next to nothing, and Bi's in Bi₂Se₃ by over half.", "The gradient at Pd is what is left of large parts that cancel. In our repeats of gradients over 0.3 × 10²¹ V/m² that passed our other checks, our DFT code's and VASP's sizes differed by over a quarter at 3 of 36 sites of Pd and 12 of 55 of Pt."], "caution": "Some of these results are doubtful; see the notes after them.", "structure": {"cell": {"a": 7.518, "c": 3.359}, "sites": [["Sc", "4g", 0.17, 0.67, 0], ["Pd", "4h", 0.3704, 0.8704, 0.5], ["In", "2b", 0, 0, 0.5]], "relaxed_in": "r²SCAN", "starting_structure": "a calculated one from the Alexandria database"}, "values": {"sites": {"Sc": {"Vzz_1e21_V_per_m2": 2.72, "asymmetry": 0.27, "isotope": "45Sc", "quadrupole_coupling_size_MHz": 14.5, "highest_NQR_line_MHz": 3.07}, "Pd": {"Vzz_1e21_V_per_m2": 11.2, "asymmetry": 0.02, "isotope": "105Pd", "quadrupole_coupling_size_MHz": 179, "highest_NQR_line_MHz": 53.6}, "In": {"Vzz_1e21_V_per_m2": 11.2, "asymmetry": 0.0, "Vzz_axis": "along c", "isotope": "115In", "quadrupole_coupling_size_MHz": 209, "highest_NQR_line_MHz": 34.9}}}, "ground_state": {"method": "r²SCAN", "program": "our DFT code", "energy_above_hull_meV_per_atom": 0, "magnetic_order": "none"}, "notes_on_the_results": {"notes": ["By Löwdin's projections, In's p orbital along the axis of Vzz holds 0.73 electrons, and the two across it 0.95 each on average. These counts move charge from anions to cations, so they compare only between sites with like neighbours, and to about 0.03 electron. In our tests such counts followed large changes of a gradient, but not always those of about 10%.", "At Sc and Pd, a coarser mesh of k-points may change the gradient by up to a quarter, or by 0.04 × 10²¹ V/m² where it is small."]}, "run_times": {"this_property": ["Our DFT code, r²SCAN single point with electric field gradients (10 atoms, 2,106 k-points): 19 s on 16 vCPUs (AMD EPYC).", "Our DFT code, r²SCAN single point with electric field gradients (10 atoms, 980 k-points): 17 s on 4 vCPUs (AMD EPYC).", "Our DFT code, r²SCAN single point (10 atoms, 450 k-points): 26 s on 4 vCPUs (AMD EPYC).", "Together these used 7.9 vCPU-minutes."]}}